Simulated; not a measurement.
{"formula": "C6H10Cu4I4N8S2", "space_group": "P-1", "property": "refractive index and optical absorption", "method": {"name": "r²SCAN+rVV10 by independent particles, moved to HSE06's gap, without excitons, local fields, phonons or spin–orbit coupling", "program": "dft", "known_error": "In our tests on 54 crystals with direct gaps over 1.2 eV, it missed the refractive index measured below the gap by 3% on average, while Abbe numbers were about a quarter too high, and absorption near the edge was often only half the measured."}, "notes": ["Local fields would lower the index and the absorption most for light polarised perpendicular to its layers. In our tests on four layered semiconductors, that index less the one within the layers was 0.2 to 0.6 too high, so a large birefringence may be half the real one, and a small one many times too small or of the wrong sign. If p, d or f levels of I form a band edge, spin–orbit coupling mixes them, which can brighten a weak or forbidden transition, though not one that parity forbids, and can shrink the spread between polarisations.", "The onsets share the error of HSE06's gap. In our tests on 80 compounds of Cu or Ag, HSE06 missed the measured gap by 0.35 eV on average, and was usually too narrow.", "Coordinates of k are in the reciprocal axes of the conventional cell.", "The remaining notes are on the crystal's structure and ground state.", "r²SCAN binds monovalent Cu in halides too weakly against divalent Cu and the metal, by 0.3 to 0.5 eV for each Cu atom in our tests against measurement. So it makes the real CuCl, CuBr and CuI unstable, and halides with less Cu too stable.", "r²SCAN+rVV10 puts Cu's and Ag's filled d levels too high, so such a compound's gap is typically 0.6 to 1.1 eV too narrow, and can close."], "caution": "Some of these results are doubtful; see the notes after them.", "values": {"refractive_index_at_long_wavelengths": 1.98, "electronic_permittivity": 3.93, "refractive_index_at_589_nm": 2.05, "refractive_index_at_589_nm_by_polarisation": {"at 22° from c": 1.98, "at 24° from b": 2.05, "at 8° from a": 2.13}, "birefringence_at_long_wavelengths": 0.14, "birefringence_at_589_nm": 0.153, "abbe_number": 18, "onset_of_direct_absorption_at_1_per_μm_eV": 3.15, "onset_above_band_gap_eV": 0.06, "onset_of_direct_absorption_at_10_per_μm_eV": 4.23, "direct_absorption_at_589_nm_per_μm": 0, "efficiency_of_an_ideal_solar_cell_0.5_μm_thick_by_direct_absorption_percent": 2.9}, "structure": {"cell": {"a": 7.854, "b": 8.137, "c": 9.02, "alpha": 111.48, "beta": 98.59, "gamma": 107.79}, "sites": [["Cu", "2i", 0.0302, 0.3476, 0.4561], ["Cu", "2i", 0.3758, 0.5871, 0.526], ["C", "2i", 0.0419, 0.9909, 0.076], ["C", "2i", 0.2677, 0.0414, 0.8169], ["C", "2i", 0.4184, 0.6919, 0.0044], ["N", "2i", 0.2149, 0.8605, 0.7051], ["N", "2i", 0.3738, 0.8284, 0.7012], ["N", "2i", 0.456, 0.1147, 0.8769], ["N", "2i", 0.4803, 0.0189, 0.1975], ["H", "2i", 0.1125, 0.129, 0.1857], ["H", "2i", 0.1425, 0.9238, 0.0563], ["H", "2i", 0.2863, 0.6948, 0.9508], ["H", "2i", 0.3935, 0.5997, 0.0681], ["H", "2i", 0.4816, 0.6399, 0.9067], ["S", "2i", 0.1329, 0.1722, 0.8758], ["I", "2i", 0.1046, 0.5512, 0.2808], ["I", "2i", 0.3134, 0.2676, 0.5488]], "relaxed_in": "r²SCAN+rVV10", "starting_structure": "a measured one from the Crystallography Open Database"}, "ground_state": {"method": "r²SCAN+rVV10", "program": "dft", "energy_above_hull_meV_per_atom": 287, "magnetic_order": "none"}, "notes_on_the_results": {"notes": ["Every transition is moved up by 1.18 eV, which makes the least direct gap 3.09 eV, as in HSE06. That is also its band gap, to within 0.02 eV.", "The transition across r²SCAN+rVV10's least direct gap, at the zone-boundary point k = (0, 0, 0.5), is weak: its Kane energy 2|p|²/m is 0.03 eV, as a mean over polarisations. The first transition at that point whose mean Kane energy is 1 eV or more lies 2.92 eV higher.", "Some polarisation reaches 1 per μm at 3.11 eV, and at 3.39 eV all of them do, a spread of 0.28 eV. The first polarisation lies at 15° from b and the last at 22° from c, 80° apart. In between, the strongest absorption falls back to 1.0 per μm, at 3.31 eV.", "Up to 10 eV, the mean ε₂, smoothed by 0.1 eV, has peaks of 5.6 at 7.9 eV and 5.3 at 8.4 eV.", "Sunlight (AM1.5G) offers 1.4 mA/cm² above the band gap of 3.08 eV, of which a film 500 nm thick on a mirror, with no reflection at its front, absorbs 1.1. With only the radiative loss of a perfect absorber with that gap, a film's efficiency would be 2.9%.", "Spin–orbit coupling, which is left out, narrows the least direct gap by 0.09 eV, and may move the onsets by as much."]}, "run_times": {"this_property": ["HSE06 single point with band energies (34 atoms, 3×3×3 k-mesh, bands at 7 k-points): 39 s on 32 vCPUs (AMD EPYC).", "r²SCAN+rVV10 single point with independent-particle optics (34 atoms, 36 k-points, 219 bands, k·p interpolation between the k-points): 54 s on 16 vCPUs (AMD EPYC).", "r²SCAN+rVV10 single point with independent-particle optics (34 atoms, 36 k-points, 1 k-point for the optics, 49 empty bands): 36 s on 16 vCPUs (AMD EPYC).", "Together these used 45 vCPU-minutes."]}}